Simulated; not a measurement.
{"formula": "Y2W2C3", "space_group": "C2/m", "property": "relaxed structure and formation energy", "method": {"name": "r²SCAN", "program": "dft", "known_error": "On alloys and other crystals with few anions or none in our tests, it missed measured formation enthalpies by 0.05 eV per atom and volumes by 1.5% on average. Its competing phases and elements may have used any of our builds. Put on one zero, their energies agreed within 0.13 meV per atom in nine of ten, but about one magnetic run in fifty ended in another state."}, "notes": ["A learned potential took the relaxation's first steps, and DFT finished it. No distortion of lower symmetry was looked for, except any that an order of spins or orbitals brings, so the crystal may be unstable against one.", "The values with spin–orbit coupling rest on a further run, with no atom moved. All the others leave it out.", "The hull is built from a list of measured and predicted phases of these elements, in the same method. Most of those were relaxed by a learned potential and then loosely by DFT, which in a few left the potential's cell as it was.", "In our tests the cohesive energies of 22 transition metals missed by 0.4 eV per atom on average, and a compound carries its elements' errors in proportion.", "The states at the Fermi level are averaged over about 0.1 eV.", "A label such as C1 counts that element's sites, in the structure's order.", "The formation energy is relative to hcp Y (ferromagnetic in r²SCAN, unlike the real metal; the moments lower that metal by about 40 meV per Y atom), bcc W and graphite."], "structure": {"cell": {"a": 11.831, "b": 3.317, "c": 5.721, "beta": 112.91}, "sites": [["Y", "4i", 0.3902, 0, 0.1811], ["W", "4i", 0.1558, 0, 0.3253], ["C", "2a", 0, 0, 0], ["C", "4i", 0.25, 0, 0.733]], "relaxed_in": "r²SCAN", "before_relaxation": {"source": "a calculated one from the Open Quantum Materials Database", "space_group": "C2/m", "cell": {"a": 11.86, "b": 3.322, "c": 5.734, "beta": 112.76}, "sites": [["Y", "4i", 0.3899, 0, 0.1802], ["W", "4i", 0.1557, 0, 0.3255], ["C", "2a", 0, 0, 0], ["C", "4i", 0.2494, 0, 0.7335]]}}, "values": {"formation_energy_eV_per_atom": -0.426, "energy_above_hull_meV_per_atom": 0, "cohesive_energy_eV_per_atom": 7.14, "band_gap_eV": 0.0, "states_at_fermi_level_per_eV_per_atom": 0.21, "unenhanced_sommerfeld_coefficient_mJ_per_K2_per_mol_of_atoms": 0.49, "density_g_per_cm3": 9.34, "volume_Å3_per_atom": 14.77, "magnetic_order": "none", "formation_energy_with_spin_orbit_eV_per_atom": -0.417, "band_gap_with_spin_orbit_eV": 0.0, "states_at_fermi_level_with_spin_orbit_per_eV_per_atom": 0.2, "dimensions_of_bonding": 3, "is_polar": false, "nearest_neighbours_Å": {"W–C": 2.05, "Y–C": 2.45}, "neighbours": {"Y": "5 C (1 at 2.45, 2 at 2.53 and 2 at 2.56 Å), 7 W at 3.19 to 3.50 Å and 5 Y (2 at 3.32 and 3 at 3.56 Å)", "W": "4 C (1 at 2.05, 2 at 2.10 and 1 at 2.16 Å), 4 W (2 at 2.87 and 2 at 3.32 Å) and 7 Y at 3.19 to 3.50 Å", "C1": "2 W at 2.05 Å (180° apart) and 4 Y at 2.56 Å", "C2": "3 W (2 at 2.10 and 1 at 2.16 Å) and 3 Y (1 at 2.45 and 2 at 2.53 Å)"}, "lowest_mixture_of_other_formulas": [{"formula": "Y5W2C7", "space_group": "Cmmm", "share_of_atoms": 0.8, "formation_energy_eV_per_atom": -0.481, "structure_is_by_analogy": true}, {"formula": "W", "share_of_atoms": 0.143}, {"formula": "WC", "space_group": "P-6m2", "share_of_atoms": 0.057, "formation_energy_eV_per_atom": -0.177, "structure_is_from": "the Materials Project"}], "energy_above_that_mixture_meV_per_atom": -31}, "notes_on_the_results": {"notes": ["Through its 5 C, Y shares edges with 5 Y and 3 W, and corners with 2 Y (Y–C–Y 180°) and 7 W. Through its 4 C, W shares edges with 3 Y and 2 W, and corners with 7 Y and 3 W (W–C–W 105 to 180°).", "Another structure of this formula, one built by analogy with a form of Y₂Cr₂C₃, in space group C2/m too but with its atoms arranged differently, lies 37 meV per atom above the crystal.", "The relaxed crystal is itself among the listed phases, one from OQMD.", "No lower state came from starting with parallel spins.", "Its electrons could fill whole bands, but these overlap the next by at least 0.96 eV."]}, "run_times": {"relaxation_and_ground_state": ["The learned potential PET-MAD, first guess at the structure, which DFT may not use (7 atoms): 10 s on 4 vCPUs (AMD EPYC).", "r²SCAN single point, 4 runs (7 atoms): from 11 s (96 k-points, spin-polarised) to 19 s (324 k-points, spin-polarised, light settings) on 4 vCPUs (AMD EPYC), summing to 59 s.", "r²SCAN single point (7 atoms, 972 k-points): 12 s on 16 vCPUs (AMD EPYC).", "r²SCAN relaxation (7 atoms, 384 k-points, 6 steps): 11 s on 16 vCPUs (AMD EPYC).", "r²SCAN single point with band energies (7 atoms, 432 k-points, bands at 551 k-points): 10 s on 16 vCPUs (AMD EPYC).", "r²SCAN single point with density of states (7 atoms, 225 k-points, 1,800-point k-mesh for the density of states): 5 s on 16 vCPUs (AMD EPYC).", "r²SCAN+SOC single point with density of states (7 atoms, 225 k-points, 1,800-point k-mesh for the density of states): 22 s on 16 vCPUs (AMD EPYC).", "Together these used 21 vCPU-minutes."]}}